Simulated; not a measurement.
{"formula": "CaO", "space_group": "Fm-3m", "property": "the elastic constants, and the bulk, shear and Young's moduli", "method": {"name": "small strains, starting from the crystal as relaxed in optB86b-vdW", "program": "VASP 6.6.1", "run_in": "optB86b-vdW", "as_run": ["VASP strained the relaxed crystal, in optB86b-vdW."], "in_general": "The cell is strained slightly along each independent direction, its atoms are relaxed, and the elastic constants are read from the stresses, in the ground state's own method and magnetic order. The moduli are Hill's means for a dense polycrystal at 0 K. They say how a perfect crystal gives at first, and nothing of when it yields or breaks. Our DFT code, VASP or ABINIT gives the forces and stresses, and our own scripts fit the constants to them. Outside our DFT code they also relax the atoms, and they correct VASP's stress for its cutoff."}, "notes": ["VASP strained the relaxed crystal, in optB86b-vdW."], "values": {"bulk_modulus_in_GPa": 114, "shear_modulus_in_GPa": 80, "Young's_modulus_in_GPa": 195}, "structure": {"cell": {"a": 4.786}, "sites": [["Ca", "4a", 0, 0, 0], ["O", "4b", 0.5, 0.5, 0.5]], "relaxed_in": "optB86b-vdW", "starting_structure": "a measured one from the Crystallography Open Database"}, "notes_on_the_results": {"notes": ["Elastic constants in GPa (atoms relaxed under strains of about 1%): C₁₁ = 229, C₁₂ = 56.1, C₄₄ = 76.4.", "A polycrystal, by Hill's mean: bulk modulus 114 GPa, shear modulus 80.3 GPa, Young's modulus 195 GPa, Poisson's ratio 0.21."]}, "run_times": {"this_calculation": ["The learned potential PET-OMat, finite-difference Hessian to precondition DFT's relaxation, 2 runs (2 atoms): 1 s each on 4 vCPUs (AMD EPYC).", "VASP, optB86b-vdW relaxation in a fixed cell for the elastic constants, 2 runs (2 atoms, 9×9×9 k-mesh, 1 step): 19 to 20 s each on 16 vCPUs.", "Together these used 11 vCPU-minutes."]}}